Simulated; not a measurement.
{"material": "amorphous La₅₈Nb₄₂ oxide", "nominal_atomic_percent": {"La": 19.86, "Nb": 14.38, "O": 65.75}, "how_its_cells_were_made": "The learned potential PET-MAD-S 1.6 cooled 6 melts of about 99 atoms (starting temperature 3400 to 4300 K) at 75 to 94 K/ps, with its pressure corrected to DFT's, to 45% of their starting temperature, and then to 300 K in a few ps. VASP, in r²SCAN+rVV10 without spin, then relaxed each glass's atoms and volume at 0 K. Springs kept the hot anions from pairing. So fast a quench leaves more disorder than a real glass has, and the composition may really crystallise or unmix.", "cells": 6, "density": {"method": "The volume that VASP's r²SCAN+rVV10 gave after the learned potential's quench.", "known_error": "It was 4% from the measured density (root mean square) in 45 oxide glasses and dense films.", "g_per_cm3": 5.68}, "thermal_conductivity": {"method": "Calculated by the harmonic theory of Allen and Feldman, in r²SCAN+rVV10 without spin, by our plane-wave PAW DFT code. That relaxed each cell's atoms again at its volume, to 0.003 eV/Å, and found its force constants by perturbation theory, at 500 eV and Γ. They were interpolated to 4×4×4 wavevectors, with the long-ranged forces of the Born charges. A mode's diffusivity sums its couplings to the others by the heat flux, and we gave that sum's delta function a Gaussian's standard deviation of 0.92 to 0.96 meV, which is four spacings of the lower half of the modes. The modes have Bose–Einstein statistics, and the structure is frozen at every temperature. Anharmonicity, the long free paths of sound waves, any electrons' heat and a film's interfaces are left out.", "known_error": "It usually reads low, and it failed its check on films. For about 55 bulk oxide glasses at room temperature, it gave a median 0.8 of the measured value, and 0.65 to 1.1 for eight in ten. About a quarter of those were measured as diffusivities, which we multiplied by our own heat capacities. For 19 oxide and nitride films the median was 0.8 too, but that range was 0.5 to 1.6, and it predicted the changes between one laboratory's films no better than assuming none. In–Zn and In–Ga–Zn oxides read 0.45 to 0.75, and no oxide of Hf or Zr could be checked. Other temperatures are nearly unchecked, and the cold values can be much lower still, as Si₃N₄'s was at 100 K.", "numerical_tests": "In tests on three to fourteen oxide cells each, other k-points, a higher cutoff or HSE06 moved the value at 300 K by under 2%. Twice the atoms moved Al₂O₃'s by 2%, and SiO₂'s by −1 ± 8%. VASP's force constants, with our own sum, agreed within 3% in two cells.", "cautions": ["Some of these results are doubtful; see the notes after them."], "at_300_k_w_per_m_k": 0.699, "its_standard_error_over_the_cells": 0.009, "by_cell_at_300_k_w_per_m_k": {"1": 0.671, "2": 0.682, "3": 0.71, "4": 0.689, "5": 0.715, "6": 0.726}, "thermal_diffusivity_at_300_k_mm2_per_s": 0.321, "by_temperature_w_per_m_k": {"100 K": 0.389, "150 K": 0.511, "200 K": 0.596, "250 K": 0.656, "300 K": 0.699, "400 K": 0.752, "500 K": 0.782, "600 K": 0.799}, "notes_on_the_results": {"cautions": ["In cells 1, 2, 3, 4 and 6, some interpolated modes away from Γ are imaginary, and are left out."]}}, "minimum_thermal_conductivity": {"method": "Cahill and Pohl's formula, for comparison, with the speeds of sound from Voigt's averages of VASP's r²SCAN+rVV10 elastic constants. For those a learned potential proposed how the ions follow a strain.", "known_error": "For about 75 oxides and nitrides, the value at 300 K was a median 1.0 times the measured one, and 0.7 to 1.6 for eight in ten. Such cells' Young's moduli average about a fifth under the measured ones, so the speeds are probably a tenth low.", "longitudinal_and_transverse_speeds_km_per_s": [4.41, 2.19], "at_300_k_w_per_m_k": 0.74, "at_high_temperature_w_per_m_k": 0.8}, "thermodynamics": {"method": "Our harmonic sums over the same r²SCAN+rVV10 modes of our DFT code, at constant volume.", "known_error": "They weren't checked against measurements. They leave out anharmonicity, expansion, the glass transition and the configurational entropy.", "heat_capacity_j_per_g_k": {"100 K": 0.182, "150 K": 0.259, "200 K": 0.315, "250 K": 0.355, "300 K": 0.383, "400 K": 0.419, "500 K": 0.44, "600 K": 0.452}, "vibrational_entropy_at_300_k_j_per_k_and_mole_of_atoms": 23.1, "zero_point_energy_mev_per_atom": 60.8}, "vibrations": {"method": "Our sums over the same harmonic r²SCAN+rVV10 modes and Allen–Feldman diffusivities of our DFT code, with the cells pooled. A participation ratio is 1 where all atoms share a mode's energy equally.", "known_error": "They weren't checked against measurements. In four cells of various glasses, VASP's wavenumbers agreed within about 5 cm⁻¹ (root mean square). So small a cell describes the lowest band poorly, and overstates a localised mode's participation ratio.", "columns": ["per cent of the modes", "their mean diffusivity in mm²/s", "per cent of the conductivity at 300 K", "their mean participation ratio at Γ", "per cent of the infrared intensity at Γ, by the Born charges of every cell"], "by_wavenumber_per_cm": {"0 to 50": [3.1, 0.747, 8.9, 0.22, 0.4], "50 to 100": [9.9, 0.468, 18.1, 0.25, 1.5], "100 to 150": [11.3, 0.365, 15.8, 0.33, 4.3], "150 to 200": [10.6, 0.292, 11.5, 0.41, 6.8], "200 to 250": [9.1, 0.232, 7.6, 0.42, 7.4], "250 to 300": [8.7, 0.245, 7.3, 0.38, 9.8], "300 to 350": [8.1, 0.276, 7.2, 0.36, 11.8], "350 to 400": [7.8, 0.274, 6.4, 0.34, 9.0], "400 to 450": [5.7, 0.262, 4.2, 0.28, 5.4], "450 to 500": [4.5, 0.245, 2.9, 0.24, 5.7], "500 to 550": [3.8, 0.244, 2.2, 0.2, 6.9], "550 to 600": [3.2, 0.275, 1.9, 0.18, 7.8], "600 to 650": [3.0, 0.31, 1.8, 0.2, 7.5], "650 to 700": [3.1, 0.324, 1.7, 0.2, 8.3], "700 to 750": [2.4, 0.366, 1.4, 0.2, 3.8], "750 to 800": [2.3, 0.21, 0.7, 0.15, 1.9], "800 to 850": [2.5, 0.072, 0.2, 0.09, 1.3], "850 to 900": [0.6, 0.036, 0.0, 0.05, 0.4], "900 to 950": [0.1, 0.053, 0.0, 0.03, 0.1]}}, "dielectric_response": {"method": "Perturbation theory in r²SCAN+rVV10 by our DFT code, on a shifted 2×2×2 mesh, with the ions' part from the harmonic modes at Γ. One soft mode can dominate that part in a cell, so these are medians over every cell.", "known_error": "These weren't themselves checked against measurements. In 356 oxide cells both constants were a median 2% above those of a method in VASP, whose static constant erred by about 25% against measured oxides. That one was 1.6 to 1.8 times too high for five of nine films with much La or Zr, and only 0.4 to 0.6 of the four highest measured constants, those of Nb₂O₅, SrTa₂O₆, LaLuO₃ and a bismuth borate.", "electronic_dielectric_constant": 4.34, "static_dielectric_constant": 25.1, "mean_born_charges_e": {"La": 4.3, "Nb": 5.39, "O": -2.47}}, "run_times": ["r²SCAN+rVV10 relaxation, perturbation theory with a field and Allen–Feldman sums in our DFT code, 6 runs (99 to 100 atoms): 500 to 748 s each on 16 vCPUs (AMD EPYC)."]}